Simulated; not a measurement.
{"formula": "NbWB3", "space_group": "Cmcm", "property": "surface energy and work function", "of": {"face": "(1 3 1)", "termination": "B, with B at 0.12 Å and W at 0.21 Å beneath it as cut"}, "method": {"name": "r²SCAN on a slab", "program": "dft", "known_error": "In our r²SCAN tests, work functions were 0.2 eV too low on average and up to 0.7 (37 faces of 16 crystals), and five elements' mean surface energies within 21% of measurement; compounds' are untested."}, "notes": ["The surface stress is rough: in our test on one face of a metal, it went from 0.8 to 1.9 N/m with the mesh and the thickness.", "The cut breaks 26.3 Nb–B (2.42 to 2.50 Å), 13.1 W–B (2.29 to 2.33 Å), 13.1 W–W (2.89 to 3.25 Å), 11.0 Nb–Nb (3.10 to 3.25 Å), 6.6 B–B (1.79 to 1.84 Å) and 4.4 Nb–W (2.96 Å) bonds per nm², for the two new faces together.", "The slab is bare and stoichiometric. A learned potential (PET-OMat) chose its cut and starting positions, from which r²SCAN relaxed it. A reconstruction may have been missed, and no other thickness was tried.", "The values leave out spin–orbit coupling."], "values": {"surface_energy_J_per_m2": 2.15, "work_function_eV": 4.51, "tensile_surface_stress_averaged_over_directions_N_per_m": 5.0, "outer_atoms_move_out_from_slab_middle_A": {"B": -0.06}}, "structure": {"cell": {"a": 3.247, "b": 19.192, "c": 3.101}, "sites": [["Nb", "4c", 0, 0.0713, 0.25], ["W", "4c", 0, 0.7976, 0.25], ["B", "4c", 0, 0.3819, 0.25], ["B", "4c", 0, 0.4768, 0.25], ["B", "4c", 0, 0.6701, 0.25]], "relaxed_in": "r²SCAN", "starting_structure": "a calculated one, made by putting other elements into a structure from the Materials Project or the Crystallography Open Database and relaxing it with the learned potential PET-OMat", "slab": {"atoms": 50, "thickness_A": 10.6, "surface_cell": {"a": 4.49, "b": 10.21, "gamma": 84.6}}}, "ground_state": {"method": "r²SCAN", "program": "dft", "energy_above_hull_meV_per_atom": 0, "magnetic_order": "none"}, "run_times": {"this_property": ["The learned potential PET-OMat, first guess at the structure, which DFT may not use (10 atoms): 8 s on 4 vCPUs (AMD EPYC).", "The learned potential PET-OMat, screening and relaxations of candidate slabs, 3 runs (at most 112 atoms): from 46 s (1 face) to 3.1 min (14 faces) on 16 vCPUs (AMD EPYC), summing to 5.1 min.", "r²SCAN relaxation in a fixed cell (50 atoms, 36 k-points, cell with vacuum, 7 steps): 5 s on one H100 GPU.", "r²SCAN relaxation in a fixed cell, 2 runs (cell with vacuum): 27 s (20 atoms, 144 k-points, 7 steps) and 66 s (40 atoms, 48 k-points, 6 steps) on 16 vCPUs (Intel Xeon).", "r²SCAN single point, 5 runs: from 19 s (10 atoms, 2,142 k-points) to 54 s (50 atoms, 78 k-points, cell with vacuum) on 16 vCPUs, summing to 2.5 min.", "r²SCAN single point (10 atoms, 2,418 k-points): 2.6 min on 4 vCPUs (AMD EPYC 7R32).", "Together these used 2.6 vCPU-hours and 5 s of an H100.", "These runs were for 3 cuts of its faces together."]}}